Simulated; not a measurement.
{"formula": "K3Ta2AsSe11", "space_group": "Cc", "property": "an insulator's quasiparticle gap, as photoemission measures it", "method": {"name": "G₀W₀, starting from the crystal as relaxed in r²SCAN+rVV10", "program": "dft", "settings": {"start": "PBE"}, "as_run": ["G₀W₀ from PBE, by the DFT code, on the structure that r²SCAN+rVV10 relaxed in the DFT code, with the screening's full dependence on frequency and without spin–orbit coupling or phonons."], "by_quantity": ["band gap, least direct gap: G₀W₀ from PBE"], "in_general": "One step of many-body perturbation theory corrects a starting functional's band edges for screened exchange and correlation. Excitons, phonons and spin–orbit coupling, which usually lower absorption edges, are left out. Started from r²SCAN it averaged 0.1 eV above 24 simple solids' measured gaps, and started from HSE06 0.3, scattering by 0.2. From r²SCAN, shallow filled d levels left gaps too narrow, by 1.4 eV in CuCl and 0.5 in ZnO, probably partly because our basis is incomplete. The DFT code calculates the quasiparticle levels. Our own scripts extrapolate them in plane waves and k-points, interpolate the corrections onto the crystal's denser bands, and for heavy atoms may estimate spin–orbit coupling from its effect in r²SCAN.", "caveats": ["One step of GW depends on its start. From PBE it usually leaves gaps too narrow, most with shallow filled d levels, or where it more than doubles PBE's gap."]}, "notes": ["G₀W₀ from PBE, by the DFT code, on the structure that r²SCAN+rVV10 relaxed in the DFT code, with the screening's full dependence on frequency and without spin–orbit coupling or phonons."], "values": {"band_gap_by_G₀W₀_from_PBE_in_eV": 2.15, "least_direct_gap_by_G₀W₀_from_PBE_in_eV": 2.19, "excess_of_the_least_direct_gap_over_the_band_gap_by_G₀W₀_from_PBE_in_eV": 0.04}, "structure": {"cell": {"a": 14.902, "b": 12.882, "c": 9.946, "beta": 100.61}, "sites": [["K", "4a", 0, 0.0674, 0], ["K", "4a", 0.1174, 0.417, 0.7547], ["K", "4a", 0.2431, 0.0751, 0.6626], ["Ta", "4a", 0.1988, 0.2286, 0.2728], ["Ta", "4a", 0.3832, 0.2921, 0.0878], ["As", "4a", 0.4604, 0.1495, 0.8173], ["Se", "4a", 0.0372, 0.1703, 0.6742], ["Se", "4a", 0.087, 0.3117, 0.0724], ["Se", "4a", 0.1174, 0.3497, 0.4268], ["Se", "4a", 0.1271, 0.076, 0.3299], ["Se", "4a", 0.2031, 0.2019, 0.0127], ["Se", "4a", 0.2986, 0.4656, 0.0264], ["Se", "4a", 0.3078, 0.4062, 0.2521], ["Se", "4a", 0.332, 0.248, 0.4838], ["Se", "4a", 0.3683, 0.1554, 0.2945], ["Se", "4a", 0.3915, 0.3159, 0.8284], ["Se", "4a", 0.395, 0.0922, 0.0123]], "relaxed_in": "r²SCAN+rVV10", "starting_structure": "a measured one from the Crystallography Open Database"}, "notes_on_the_results": {"notes": ["Band gap by G₀W₀: 2.15 eV, indirect, from the zone-boundary point k = (1, 0, 0) to a point near k = (0.85, 0, −0.58). At their nearest, the two edges' k-points lie 0.27 Å⁻¹ apart. The least direct gap is 2.19 eV, at a point near k = (0.73, 0.07, −0.58). Other k-points, in another valley or along a flat band, lie so near an edge in energy that whether the gap is direct is too close to tell. Taken at face value, the valence band is about as high at a point near k = (0.4, 0, 0.38) as at the zone-boundary point k = (1, 0, 0). Here k is in the reciprocal axes of the conventional cell.", "In PBE, G₀W₀'s two edge states lie 1.25 eV apart. With bare exact exchange in place of PBE's exchange and correlation they would lie 7.1 eV apart, so screening takes back 4.9 eV. The quasiparticles' weights Z are 0.73 at the top and 0.75 at the bottom.", "Convergence: 8 k-points, with the screening and the empty bands cut off at 100 eV, give an unconverged 2.12 eV. Extrapolating the mesh, from 2 and 8 points, changes that by +0.01 eV. Extrapolating the basis, by runs with harder PAW files and cutoffs of up to 260 eV on a coarser mesh, and by a remainder that is fitted to higher cutoffs in small cells, changes it by +0.02 eV. The numerical error is about ±0.05 eV, mostly from the basis.", "Spin–orbit coupling narrows r²SCAN's gap by 0.04 eV."], "on_the_method": {"caveats": ["The numerical error is about ±0.05 eV, mostly from the basis."], "uncertainty_of_the_calculation": {"band gap": "0.05 eV"}}}, "run_times": {"this_calculation": ["G₀W₀@PBE quasiparticle energies with their ground state, 3 runs (34 atoms): from 5.2 min (1 k-point, 2,375 bands, 100 eV screening cutoff) to 15 min (1 k-point, 2,564 bands, 105 eV screening cutoff) on 16 vCPUs (Intel Xeon), summing to 32 min.", "G₀W₀@PBE quasiparticle energies with their ground state, 3 runs (34 atoms): from 7.5 min (1 k-point, 4,788 bands, 165 eV screening cutoff) to 56 min (1 k-point, 9,204 bands, 260 eV screening cutoff) on 60 vCPUs (AMD EPYC), summing to 95 min.", "r²SCAN single point (34 atoms, 12 k-points): 39 s on 4 vCPUs (Intel Xeon).", "r²SCAN single point (34 atoms, 45 k-points): 57 s on 16 vCPUs (Intel Xeon).", "r²SCAN single point with band energies, 4 runs (34 atoms, 12 k-points): from 24 s (bands at 4 k-points) to 2.4 min (bands at 67 k-points) on 16 vCPUs, summing to 5.5 min.", "r²SCAN+SOC single point with band energies (34 atoms, 12 k-points, with a search for the band edges over many further k-points): 3.3 min on 16 vCPUs (Intel Xeon).", "Together these used 106 vCPU-hours."]}}